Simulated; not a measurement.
{"defect": "a vacancy of Ga", "place": "3.2 Å into the Al₀.₂₅Ga₀.₇₅N from interface 1, the metal face, (0001), of Al₀.₂₅Ga₀.₇₅N under Si₃N₄", "stack": "Si₃N₄ on the polar faces of Al₀.₂₅Ga₀.₇₅N", "series": ["the Ga vacancy in a stack of Si₃N₄ on the polar faces of Al₀.₂₅Ga₀.₇₅N, by its depth at interface 1, the metal face, (0001), of Al₀.₂₅Ga₀.₇₅N under Si₃N₄"], "model": "The clean cell has 292 atoms and is 11.5 × 11.5 Å in the plane. It repeats 12 Å of Al₀.₂₅Ga₀.₇₅N and 11 Å of amorphous Si₃N₄, with no vacuum. In the plane the Al₀.₂₅Ga₀.₇₅N has r²SCAN's lattice constant of GaN (a = 3.184 Å). About a quarter of each plane's cations are Al, at random, but its band edges are an ordered alloy's. The film is one small network of about 3.0 g/cm³, which stands in for the glass. 10% of its atoms are H, which its band edges and permittivity leave out. Interface 1 has ten Ga–N and three Al–N bonds to the film. Interface 2 has seven N–Si bonds to the film, with three threefold N atoms left unbonded to it. Both faces' bonding was chosen by counting electrons, to fill every bond and to offset the crystal's polarisation. In r²SCAN the highest filled level, which lies mostly on N in the film, is 0.5 eV over the channel's valence edge. The cell has one twofold N atom, five fourfold N atoms and one fivefold Si atom. The cell has the bonds of a model of Si₃N₄ on the polar faces of GaN. That is one of 48 networks that were annealed by switching bonds under a model of springs, with 21 H atoms on chosen sorts of site. The learned potential PET-MAD relaxed the lowest, and r²SCAN chose among eight for a low energy, a clean gap, a small field in the channel and a usual density. The cell was aged until 47 anneals and pushes with PET-MAD proposed nothing that r²SCAN put 0.01 eV lower. r²SCAN then relaxed its atoms and its period. A real interface has many local structures, and this is only one.", "method": "Plane-wave PAW DFT in our DFT code, with waves that fade out about a cutoff of 510 eV and end at 561, the one k-point (¼, ¼, ¼) and 0.01 eV of Gaussian smearing. The meta-GGA r²SCAN and the screened hybrid HSE06 each relaxed all the atoms, at a fixed lattice. The learned potential PET-MAD, which knows no charge, relaxed 86 starts near this site and proposed 30 forms. Rough neutral single points, and then the relaxed states' orbitals, suggested which charges could be stable with the Fermi level between about 0.0 and 4.0 eV on HSE06's scale below. No charge past ±4 was tried, nor past ±2 in a cell that differs from the clean one only by an O atom or an added H. r²SCAN relaxed the likeliest forms, and some that were built by rule, with the charge +4, +3, +2, +1, 0, −1, −2 or −3. In each charge that it held, it also relaxed any new form among the lowest two that another learned potential found from those forms and 32 or more distortions. That search had two rounds, whose starts and forms are counted together, repeats included. The second had more and other distortions, and handed up to twice as many forms to r²SCAN. HSE06 relaxed the lowest of them and further starts, with the charge +4, +3, +2, +1, 0, −1, −2 or −3. Each charge's lowest state was then solved again, in every functional, with a free spin and a search for lower electronic states. A charge counts only if it stays at the defect. Its periodic images are removed by this study's own solution of Komsa and Pasquarello's model, with a Gaussian charge and a fitted dipole between layers of calculated permittivity, lined up at the far atoms. As a check, HSE06 relaxed each state again in a cell of twice the area, without that search. A layer's band edges are calculated apart, in the same functional on a k-mesh, and lined up by the potential at its inner atoms. They are the bulk material's, and lack a thin layer's confinement, though a monolayer's are those of the lone sheet. A crystal's have r²SCAN's shift from spin–orbit coupling, which nothing else has, and a glass's lie in the tails of its bands. No energy has vibrations or temperature.", "known_errors": "Against 10 measured levels of dangling bonds at Si and SiC under SiO₂, HSE06 was 0.58 eV off on average (28% of the gap). That failed our check, as it did no better between like cases than predicting no change. On Si its +1/0 levels were on average 0.31 eV too low (28%), and its 0/−1 levels 0.13 eV too high (12%). On SiC those of a C adatom over a second-layer C, which may not be the measured centre, were 2.01 eV too high (62%). On the hollow site, which was tried afterwards, its +1/0 level was 0.43 eV too low (13%), and its 0/−1 level 0.92 eV too high (28%). Against 46 measured levels of main-group defects in bulk crystals, placed in the middle of such stacks' channels, HSE06 gave a value for 43, and was 0.13 eV off on average (7% of the gap). That missed our marks, but beat predicting no change between like cases. Against 24 measured levels of transition metals placed likewise, HSE06 was 0.18 eV off on average (13% of the gap). That passed our check. Against 9 measured levels in insulators, which are less surely assigned, HSE06 gave a value for 7, and was 0.54 eV off on average (8% of the insulator's calculated gap), mostly too low. That missed our marks, but beat predicting no change between like cases. Against 36 measured valence offsets at insulators, HSE06 was 0.73 eV off on average (36% of their size), mostly too low. That missed our marks, but beat predicting no change between like cases. HSE06's isotropic hyperfine couplings were a median of 22% from 9 measured ones. That missed our marks, but beat predicting no change between like cases. This stack's HSE06 barrier for holes from Al₀.₂₅Ga₀.₇₅N into amorphous Si₃N₄, at its (0001) face, is 0.83 eV (19% of the latter layer's calculated gap) under one laboratory's measurement. This stack's HSE06 barrier for electrons from Al₀.₂₅Ga₀.₇₅N into amorphous Si₃N₄, at its (0001) face, is 0.70 eV (94%) over one laboratory's measurement. At the nitride's K centre (a dangling bond on Si with three N behind it), HSE06 had the neutral's spin on that Si, as measured, at 6 of 6 sites, and the measured negative U at 2 of 6 sites (with no value at 1). The mean of its two levels was 1.22 eV too low (27% of the gap). This is no independent check. A 4×4 k-mesh moved r²SCAN's formation energies of seven defects by up to 0.03 eV (about 1%) in a stack on Si that is 12 Å wide, and a Si vacancy's by 0.18 eV (about 5%) in one of 11 Å. The search for forms had one round unless the method says two, and it can miss a lower one, above all in a glass. After one round, a harder search put some charge over 0.1 eV lower in r²SCAN in 18 of 70 random defects, by 0.55 eV on average (19% of those formation energies) and up to 1.3. After two, a third round did so in 8 of 50 others, by 0.47 eV on average (23% of those formation energies) and up to 1.0. A state with fewer than two unpaired electrons had our DFT code's light search for lower electronic states, and its standard one lowered none of 180 such states. In 139 defects, VASP's r²SCAN levels on the same structures differed by 0.02 eV on average (0.8% of the first layer's HSE06 gap).", "notes": ["In HSE06's charge +4, +3 and +2 a neighbouring N has moved into the vacant site and left its own, which makes another defect. So a level between such a charge and another joins two different defects.", "In HSE06 these atoms have left their sites in the clean stack, by up to 2.9 Å: in charge +2, N104. The energies and levels of such a charge include that rearrangement.", "In charge +1 the atoms ended in different forms in HSE06 and r²SCAN, so part of their difference is one of structure.", "HSE06's charge +1 has opposed spins, and is a broken-symmetry state.", "In HSE06 the valence band of amorphous Si₃N₄ reaches into the gap of Al₀.₂₅Ga₀.₇₅N, to 0.78 eV, so a level or a Fermi level under that lies in that band."], "conventions": "Edges, levels and orbitals count from each functional's own valence edge of Al₀.₂₅Ga₀.₇₅N, where that layer comes nearest to the defect. A formation energy has the Fermi level there, and exchanges atoms with α-Ga. A solid element has its r²SCAN structure, a dense k-mesh, and no spin unless it's Cr, Mn, Fe, Co or Ni. A hybrid's energy for a metal is a doubtful zero, as the program often warned there of an unstable state, and its search lowered Co and Ni by 0.1 to 0.3 eV an atom. Atoms keep their numbers in the clean stack. The near atoms' places count from the defect's centre, with z across the layers. Each is at its periodic image nearest that, so a bond may cross the cell's edge. An IAO charge is an atom's charge in our DFT code's intrinsic atomic orbitals. A distortion includes any shift of whole layers against each other, which so small a cell can exaggerate.", "the_site_in_the_clean_stack_in_HSE06": {"atoms": [{"atom": "Ga120", "bonds_angstrom": ["N 1.947", "N 1.953", "N 1.974", "N 2.020"], "bond_angles_degrees": [106.1, 108.3, 109.7, 109.7, 110.1, 112.9], "iao_charge": 0.85}], "distances_between_its_neighbours_angstrom": [3.13, 3.18, 3.2, 3.24, 3.25, 3.33]}, "band_edges_eV": {"HSE06": {"Al₀.₂₅Ga₀.₇₅N": {"valence": 0.0, "conduction": 3.72}, "amorphous Si₃N₄": {"valence": 0.78, "conduction": 5.23}}, "HISS": {"Al₀.₂₅Ga₀.₇₅N": {"valence": 0.0, "conduction": 4.6}, "amorphous Si₃N₄": {"valence": 0.71, "conduction": 5.98}}, "TASK": {"Al₀.₂₅Ga₀.₇₅N": {"valence": 0.0, "conduction": 3.68}, "amorphous Si₃N₄": {"valence": 0.88, "conduction": 5.39}}, "r²SCAN": {"Al₀.₂₅Ga₀.₇₅N": {"valence": 0.0, "conduction": 2.9}, "amorphous Si₃N₄": {"valence": 0.84, "conduction": 4.39}}, "G₀W₀ from HSE06, in the bulk crystal, on HSE06's scale, with no like correction to the defect's levels": {"known_error": "G₀W₀'s edges aren't shown to be better than the hybrids'. It has no vertex terms or vibrations, its gap of Si is 1.41 eV, or 26% over the 1.12 measured at room temperature, and a start from r²SCAN made seven crystals' gaps 6 to 15% narrower.", "Al₀.₂₅Ga₀.₇₅N": {"valence": -0.83, "conduction": 3.66}}}, "lowest held charges as the Fermi level rises through the gap of Al₀.₂₅Ga₀.₇₅N": {"HSE06": ["+4", "+3", "0", "−1", "−2", "−3"], "HISS": ["+4", "+3", "+1", "0", "−1", "−2", "−3"], "TASK": ["+3", "+1", "0", "−1", "−2", "−3"], "r²SCAN": ["+3", "0", "−1", "−2", "−3"]}, "charge_transition_levels": [{"charges": "+4/+3", "eV": {"HSE06": 0.16, "HISS": 0.61, "TASK": -0.23}, "against Al₀.₂₅Ga₀.₇₅N": {"in the gap": ["HSE06", "HISS"], "under the valence edge": ["TASK"]}, "in_HSE06": {"both_charges_can_be_the_lowest": true, "mass_weighted_distortion_angstrom_root_u": 1.9, "from the edges of Al₀.₂₅Ga₀.₇₅N, eV": {"over_valence": 0.16, "under_conduction": 3.56}, "from the edges of amorphous Si₃N₄, eV": {"over_valence": -0.62, "under_conduction": 5.06}, "at the fixed atoms of charge +4": {"vertical_level_eV": 0.91, "relaxation_energy_eV": 0.75}, "eV in a cell of twice the area": 0.17}}, {"charges": "+3/+2", "eV": {"HSE06": 1.14, "HISS": 1.6, "TASK": 0.63, "r²SCAN": 0.51}, "against Al₀.₂₅Ga₀.₇₅N": {"in the gap": ["HSE06", "HISS", "TASK", "r²SCAN"]}, "in_HSE06": {"both_charges_can_be_the_lowest": false, "mass_weighted_distortion_angstrom_root_u": 4.4, "from the edges of Al₀.₂₅Ga₀.₇₅N, eV": {"over_valence": 1.14, "under_conduction": 2.58}, "from the edges of amorphous Si₃N₄, eV": {"over_valence": 0.36, "under_conduction": 4.08}, "at the fixed atoms of charge +3": {"vertical_level_eV": 2.23, "relaxation_energy_eV": 1.09}, "at the fixed atoms of charge +2": {"vertical_level_eV": 0.24}, "eV in a cell of twice the area": 1.12}}, {"charges": "+3/0", "eV": {"HSE06": 0.99, "HISS": 1.21, "TASK": 0.24, "r²SCAN": 0.25}, "against Al₀.₂₅Ga₀.₇₅N": {"in the gap": ["HSE06", "HISS", "TASK", "r²SCAN"]}, "in_HSE06": {"both_charges_can_be_the_lowest": true, "mass_weighted_distortion_angstrom_root_u": 12.4, "note": "The two charges differ in their bonds, so the distortion and any relaxation energy include that rebonding, which may have a barrier.", "from the edges of Al₀.₂₅Ga₀.₇₅N, eV": {"over_valence": 0.99, "under_conduction": 2.73}, "from the edges of amorphous Si₃N₄, eV": {"over_valence": 0.2, "under_conduction": 4.24}, "eV in a cell of twice the area": 0.96}}, {"charges": "+2/+1", "eV": {"HSE06": 0.89, "HISS": 0.56, "TASK": -0.21, "r²SCAN": 0.41}, "against Al₀.₂₅Ga₀.₇₅N": {"in the gap": ["HSE06", "HISS", "r²SCAN"], "under the valence edge": ["TASK"]}, "in_HSE06": {"both_charges_can_be_the_lowest": false, "mass_weighted_distortion_angstrom_root_u": 11.7, "note": "The two charges differ in their bonds, so the distortion and any relaxation energy include that rebonding, which may have a barrier.", "from the edges of Al₀.₂₅Ga₀.₇₅N, eV": {"over_valence": 0.89, "under_conduction": 2.83}, "from the edges of amorphous Si₃N₄, eV": {"over_valence": 0.11, "under_conduction": 4.33}, "at the fixed atoms of charge +2": {"vertical_level_eV": 1.96, "relaxation_energy_eV": 1.07}, "eV in a cell of twice the area": 0.84}}, {"charges": "+1/0", "eV": {"HSE06": 0.92, "HISS": 1.48, "TASK": 0.29, "r²SCAN": -0.17}, "against Al₀.₂₅Ga₀.₇₅N": {"in the gap": ["HSE06", "HISS", "TASK"], "under the valence edge": ["r²SCAN"]}, "in_HSE06": {"both_charges_can_be_the_lowest": false, "mass_weighted_distortion_angstrom_root_u": 2.0, "from the edges of Al₀.₂₅Ga₀.₇₅N, eV": {"over_valence": 0.92, "under_conduction": 2.8}, "from the edges of amorphous Si₃N₄, eV": {"over_valence": 0.14, "under_conduction": 4.3}, "at the fixed atoms of charge +1": {"vertical_level_eV": 1.37, "relaxation_energy_eV": 0.45}, "at the fixed atoms of charge 0": {"vertical_level_eV": 0.34, "relaxation_energy_eV": 0.58}, "eV in a cell of twice the area": 0.92}}, {"charges": "0/−1", "eV": {"HSE06": 1.61, "HISS": 2.07, "TASK": 1.09, "r²SCAN": 1.12}, "against Al₀.₂₅Ga₀.₇₅N": {"in the gap": ["HSE06", "HISS", "TASK", "r²SCAN"]}, "in_HSE06": {"both_charges_can_be_the_lowest": true, "mass_weighted_distortion_angstrom_root_u": 3.2, "from the edges of Al₀.₂₅Ga₀.₇₅N, eV": {"over_valence": 1.61, "under_conduction": 2.11}, "from the edges of amorphous Si₃N₄, eV": {"over_valence": 0.82, "under_conduction": 3.62}, "at the fixed atoms of charge 0": {"vertical_level_eV": 2.18, "relaxation_energy_eV": 0.57}, "at the fixed atoms of charge −1": {"vertical_level_eV": 0.91, "relaxation_energy_eV": 0.69}, "eV in a cell of twice the area": 1.63}}, {"charges": "−1/−2", "eV": {"HSE06": 1.92, "HISS": 2.43, "TASK": 1.41, "r²SCAN": 1.44}, "against Al₀.₂₅Ga₀.₇₅N": {"in the gap": ["HSE06", "HISS", "TASK", "r²SCAN"]}, "in_HSE06": {"both_charges_can_be_the_lowest": true, "mass_weighted_distortion_angstrom_root_u": 1.8, "from the edges of Al₀.₂₅Ga₀.₇₅N, eV": {"over_valence": 1.92, "under_conduction": 1.8}, "from the edges of amorphous Si₃N₄, eV": {"over_valence": 1.13, "under_conduction": 3.31}, "at the fixed atoms of charge −1": {"vertical_level_eV": 2.58, "relaxation_energy_eV": 0.66}, "at the fixed atoms of charge −2": {"vertical_level_eV": 1.34, "relaxation_energy_eV": 0.58}, "eV in a cell of twice the area": 1.95}}, {"charges": "−2/−3", "eV": {"HSE06": 2.37, "HISS": 2.87, "TASK": 1.89, "r²SCAN": 1.9}, "against Al₀.₂₅Ga₀.₇₅N": {"in the gap": ["HSE06", "HISS", "TASK", "r²SCAN"]}, "in_HSE06": {"both_charges_can_be_the_lowest": true, "mass_weighted_distortion_angstrom_root_u": 2.0, "from the edges of Al₀.₂₅Ga₀.₇₅N, eV": {"over_valence": 2.37, "under_conduction": 1.35}, "from the edges of amorphous Si₃N₄, eV": {"over_valence": 1.59, "under_conduction": 2.85}, "at the fixed atoms of charge −2": {"vertical_level_eV": 3.1, "relaxation_energy_eV": 0.73}, "at the fixed atoms of charge −3": {"vertical_level_eV": 1.79, "relaxation_energy_eV": 0.58}, "eV in a cell of twice the area": 2.35}}], "U = E(q+1) + E(q−1) − 2E(q), in eV, by q": {"+3": {"HSE06": 0.98, "HISS": 0.99, "TASK": 0.86}, "+2": {"HSE06": -0.25, "HISS": -1.04, "TASK": -0.84, "r²SCAN": -0.1}, "+1": {"HSE06": 0.03, "HISS": 0.92, "TASK": 0.5, "r²SCAN": -0.58}, "0": {"HSE06": 0.68, "HISS": 0.59, "TASK": 0.8, "r²SCAN": 1.29}, "−1": {"HSE06": 0.31, "HISS": 0.36, "TASK": 0.33, "r²SCAN": 0.32}, "−2": {"HSE06": 0.46, "HISS": 0.44, "TASK": 0.47, "r²SCAN": 0.46}}, "charge_states": [{"charge": "+4", "formation_energy_eV": {"HSE06": 4.24, "HISS": 3.17}, "in_HSE06": {"net_spin_moment_mu_B": 1, "atoms": [{"atom": "N105", "bonds_angstrom": {"N104": 1.403, "Ga114": 2.024, "Ga119": 2.039, "Ga90": 2.11}, "bond_angles_degrees": [99.3, 102.4, 102.7, 109.4, 120.5, 120.8], "iao_charge": -0.53, "iao_charge_in_the_clean_stack": -0.85}, {"atom": "N97", "bonds_angstrom": {"Al106": 1.885, "Ga111": 1.92, "Ga82": 1.965}, "bond_angles_degrees": [113.2, 116.7, 117.9], "iao_charge": -0.62, "iao_charge_in_the_clean_stack": -0.9}, {"atom": "N104", "bonds_angstrom": {"N135": 1.25, "N105": 1.403}, "bond_angles_degrees": [121.0], "iao_charge": 0.06, "iao_charge_in_the_clean_stack": -0.85}, {"atom": "N135", "bonds_angstrom": {"N104": 1.25, "Ga149": 2.085, "Ga150": 2.132}, "bond_angles_degrees": [113.7, 113.9, 120.3], "iao_charge": -0.32, "iao_charge_in_the_clean_stack": -0.83}, {"atom": "Ga89", "bonds_angstrom": {"N75": 1.866, "N73": 1.872, "N63": 1.874}, "bond_angles_degrees": [117.8, 119.9, 120.2], "iao_charge": 0.89, "iao_charge_in_the_clean_stack": 0.85}, {"atom": "Ga108", "bonds_angstrom": {"N96": 1.853, "N123": 1.861, "N103": 1.87}, "bond_angles_degrees": [114.9, 116.8, 121.9], "iao_charge": 0.9, "iao_charge_in_the_clean_stack": 0.85}, {"atom": "Ga118", "bonds_angstrom": {"N133": 1.845, "N102": 1.859, "N101": 1.867}, "bond_angles_degrees": [113.6, 115.2, 122.6], "iao_charge": 0.9, "iao_charge_in_the_clean_stack": 0.85}, {"atom": "Ga142", "bonds_angstrom": {"N240": 1.883, "N121": 1.907, "N126": 1.913}, "bond_angles_degrees": [105.7, 116.3, 132.6], "iao_charge": 0.94, "iao_charge_in_the_clean_stack": 0.89}], "distances_across_the_defect_angstrom": {"N104–N135": 1.25, "N105–N104": 1.4, "N105–N135": 2.31, "N97–N104": 2.92, "N105–N97": 3.38, "N97–N135": 3.43}, "new_bonds_angstrom": {"N104–N105": 1.4, "N104–N135": 1.25}, "broken_bonds_angstrom": {"Ga89–N104": 3.81, "N104–Ga108": 3.9, "N104–Ga118": 3.16, "N135–Ga142": 3.28}, "largest_move_of_a_host_atom_angstrom": {"within 5 Å": 2.05, "beyond": 0.19}, "hirshfeld_spins": {"N97": 0.75}, "hyperfine_couplings_MHz": [{"atom": "Ga111", "isotope": "Ga-69", "isotropic": -118.3, "principal_values": [-120.4, -118.8, -115.7]}, {"atom": "N97", "isotope": "N-14", "isotropic": 31.4, "principal_values": [-8.0, -7.4, 109.5]}, {"atom": "Ga82", "isotope": "Ga-69", "isotropic": -94.1, "principal_values": [-99.9, -95.5, -87.0]}, {"atom": "Al106", "isotope": "Al-27", "isotropic": -31.8, "principal_values": [-33.6, -32.7, -29.1]}], "localised_orbitals": [{"eV": 0.76, "spin": "down", "filling": 0.0, "share_on_the_near_atoms": 0.84, "largest_shares": {"N97": 0.67}}, {"eV": 1.7, "spin": "up", "filling": 0.0, "share_on_the_near_atoms": 0.42, "largest_shares": {"Ga118": 0.16, "Ga108": 0.13, "N104": 0.12, "Ga89": 0.1}}, {"eV": 1.71, "spin": "down", "filling": 0.0, "share_on_the_near_atoms": 0.42, "largest_shares": {"Ga118": 0.16, "Ga108": 0.14, "N104": 0.11, "Ga89": 0.1}}], "included_correction_for_periodic_images_eV": 1.63, "near_atoms_angstrom": {"N104": [-0.72, 0.04, 0.18], "N135": [-0.59, 0.06, 1.42], "N105": [-1.33, 1.1, -0.5], "N97": [1.99, 0.54, -0.78], "Ga149": [-0.5, -1.83, 2.29], "Al106": [2.18, 2.24, 0.0], "Ga90": [-1.34, 1.15, -2.61], "Ga114": [-0.91, 3.02, -0.02], "Ga111": [3.09, -0.86, -0.06], "N75": [-0.02, -0.07, -3.28], "Ga82": [1.78, 0.43, -2.73], "Ga119": [-3.28, 0.7, -0.07], "Ga150": [-1.66, 1.49, 2.59], "Ga108": [1.15, -3.37, -0.11], "N121": [2.1, 2.2, 1.92], "N123": [0.9, -3.04, 1.71], "Ga118": [-2.63, -2.46, -0.12], "Ga89": [-0.45, -1.88, -3.1], "N133": [-2.25, -2.33, 1.68], "Ga142": [2.31, 0.56, 2.87], "N126": [3.12, -0.88, 1.9], "N96": [2.68, -2.61, -0.83], "N102": [-3.67, -1.06, -0.77], "N73": [-2.25, -2.37, -3.25], "N63": [0.9, -3.18, -3.23], "N103": [0.42, -4.95, -0.78], "N101": [-2.75, -4.2, -0.79], "N240": [2.59, 0.17, 4.69]}}, "change of HSE06's formation energy in a cell of twice the area, eV": 0.07}, {"charge": "+3", "formation_energy_eV": {"HSE06": 4.4, "HISS": 3.78, "r²SCAN": 6.25}, "in_HSE06": {"net_spin_moment_mu_B": 0, "atoms": [{"atom": "N105", "bonds_angstrom": {"N104": 1.407, "Ga114": 2.02, "Ga119": 2.025, "Ga90": 2.105}, "bond_angles_degrees": [98.1, 102.2, 103.0, 110.4, 120.2, 121.4], "iao_charge": -0.53, "iao_charge_in_the_clean_stack": -0.85}, {"atom": "N97", "bonds_angstrom": {"Al106": 1.808, "Ga111": 1.849, "Ga82": 1.875}, "bond_angles_degrees": [109.7, 113.6, 114.4], "iao_charge": -0.99, "iao_charge_in_the_clean_stack": -0.9}, {"atom": "N104", "bonds_angstrom": {"N135": 1.25, "N105": 1.407}, "bond_angles_degrees": [120.8], "iao_charge": 0.09, "iao_charge_in_the_clean_stack": -0.85}, {"atom": "N135", "bonds_angstrom": {"N104": 1.25, "Ga149": 2.059, "Ga150": 2.109}, "bond_angles_degrees": [113.0, 115.2, 119.9], "iao_charge": -0.33, "iao_charge_in_the_clean_stack": -0.83}, {"atom": "Ga89", "bonds_angstrom": {"N75": 1.859, "N63": 1.878, "N73": 1.879}, "bond_angles_degrees": [117.9, 119.2, 120.1], "iao_charge": 0.89, "iao_charge_in_the_clean_stack": 0.85}, {"atom": "Ga108", "bonds_angstrom": {"N96": 1.847, "N123": 1.865, "N103": 1.876}, "bond_angles_degrees": [115.3, 115.9, 122.0], "iao_charge": 0.9, "iao_charge_in_the_clean_stack": 0.85}, {"atom": "Ga118", "bonds_angstrom": {"N133": 1.846, "N102": 1.856, "N101": 1.871}, "bond_angles_degrees": [113.8, 114.7, 122.3], "iao_charge": 0.9, "iao_charge_in_the_clean_stack": 0.85}, {"atom": "Ga142", "bonds_angstrom": {"N240": 1.898, "N121": 1.902, "N126": 1.903}, "bond_angles_degrees": [105.5, 117.1, 131.7], "iao_charge": 0.94, "iao_charge_in_the_clean_stack": 0.89}], "distances_across_the_defect_angstrom": {"N104–N135": 1.25, "N105–N104": 1.41, "N105–N135": 2.31, "N97–N104": 2.83, "N105–N97": 3.27, "N97–N135": 3.32}, "new_bonds_angstrom": {"N104–N105": 1.41, "N104–N135": 1.25}, "broken_bonds_angstrom": {"Ga89–N104": 3.78, "N104–Ga108": 3.89, "N104–Ga118": 3.1, "N135–Ga142": 3.3}, "largest_move_of_a_host_atom_angstrom": {"within 5 Å": 2.03, "beyond": 0.14}, "localised_orbitals": [{"eV": -0.34, "spin": "both", "filling": 1.0, "share_on_the_near_atoms": 0.74, "largest_shares": {"N97": 0.58}}, {"eV": 2.07, "spin": "both", "filling": 0.0, "share_on_the_near_atoms": 0.54, "largest_shares": {"Ga118": 0.17, "Ga108": 0.15, "Ga89": 0.12, "N104": 0.09}}, {"eV": 2.5, "spin": "both", "filling": 0.0, "share_on_the_near_atoms": 0.7, "largest_shares": {"N104": 0.27, "N135": 0.22, "Ga142": 0.07, "N105": 0.05}}], "included_correction_for_periodic_images_eV": 0.88, "near_atoms_angstrom": {"N104": [-0.77, 0.01, 0.19], "N135": [-0.62, 0.05, 1.43], "N105": [-1.35, 1.1, -0.5], "N97": [1.86, 0.5, -0.72], "Ga149": [-0.5, -1.82, 2.28], "Al106": [2.17, 2.15, -0.05], "Ga111": [3.03, -0.79, -0.1], "Ga114": [-0.9, 3.01, -0.02], "Ga90": [-1.33, 1.14, -2.6], "Ga82": [1.79, 0.44, -2.6], "N75": [-0.01, -0.07, -3.29], "Ga119": [-3.29, 0.7, -0.07], "Ga150": [-1.66, 1.49, 2.57], "Ga108": [1.16, -3.35, -0.11], "Ga118": [-2.62, -2.45, -0.12], "N123": [0.9, -3.03, 1.71], "N121": [2.11, 2.21, 1.92], "Ga89": [-0.44, -1.87, -3.08], "N133": [-2.26, -2.34, 1.69], "Ga142": [2.31, 0.56, 2.85], "N126": [3.12, -0.88, 1.9], "N96": [2.69, -2.61, -0.83], "N102": [-3.67, -1.07, -0.77], "N73": [-2.24, -2.37, -3.25], "N63": [0.9, -3.18, -3.23], "N103": [0.42, -4.94, -0.78], "N101": [-2.75, -4.2, -0.78], "N240": [2.59, 0.18, 4.69]}}, "change of HSE06's formation energy in a cell of twice the area, eV": 0.07, "higher_forms_without_the_electronic_search": {"r²SCAN": [{"eV_higher": 0.17, "net_spin_moment_mu_B": 0, "new_bonds_angstrom": {"N97–N135": 1.59, "N104–N135": 1.56, "N105–N135": 1.57}, "broken_bonds_angstrom": {"N135–Ga142": 3.92, "N135–Ga149": 3.34, "N135–Ga150": 3.87}}]}}, {"charge": "+2", "formation_energy_eV": {"HSE06": 5.55, "HISS": 5.38, "r²SCAN": 6.76}, "in_HSE06": {"net_spin_moment_mu_B": 1, "atoms": [{"atom": "N105", "bonds_angstrom": {"N135": 1.403, "Ga114": 2.009, "Ga119": 2.027, "Ga90": 2.11}, "bond_angles_degrees": [99.1, 102.1, 102.7, 111.6, 119.5, 120.4], "iao_charge": -0.53, "iao_charge_in_the_clean_stack": -0.85}, {"atom": "N97", "bonds_angstrom": {"Al106": 1.806, "Ga111": 1.85, "Ga82": 1.874}, "bond_angles_degrees": [109.1, 115.1, 115.1], "iao_charge": -0.99, "iao_charge_in_the_clean_stack": -0.9}, {"atom": "N104", "bonds_angstrom": {"N135": 1.253, "Ga149": 2.069, "Ga150": 2.078}, "bond_angles_degrees": [112.6, 116.0, 119.4], "iao_charge": -0.33, "iao_charge_in_the_clean_stack": -0.85}, {"atom": "N135", "bonds_angstrom": {"N104": 1.253, "N105": 1.403}, "bond_angles_degrees": [121.3], "iao_charge": 0.1, "iao_charge_in_the_clean_stack": -0.83}, {"atom": "Ga89", "bonds_angstrom": {"N75": 1.902, "N73": 1.916, "N63": 1.917}, "bond_angles_degrees": [112.2, 114.1, 115.2], "iao_charge": 0.76, "iao_charge_in_the_clean_stack": 0.85}, {"atom": "Ga108", "bonds_angstrom": {"N96": 1.89, "N123": 1.905, "N103": 1.918}, "bond_angles_degrees": [109.2, 112.1, 116.4], "iao_charge": 0.77, "iao_charge_in_the_clean_stack": 0.85}, {"atom": "Ga118", "bonds_angstrom": {"N133": 1.882, "N102": 1.901, "N101": 1.91}, "bond_angles_degrees": [107.5, 110.9, 115.9], "iao_charge": 0.77, "iao_charge_in_the_clean_stack": 0.85}, {"atom": "Ga142", "bonds_angstrom": {"N126": 1.898, "N121": 1.9, "N240": 1.905}, "bond_angles_degrees": [105.4, 117.8, 130.9], "iao_charge": 0.94, "iao_charge_in_the_clean_stack": 0.89}], "distances_across_the_defect_angstrom": {"N104–N135": 1.25, "N105–N135": 1.4, "N105–N104": 2.32, "N97–N135": 2.81, "N105–N97": 3.29, "N97–N104": 3.33}, "new_bonds_angstrom": {"N104–N135": 1.25, "N104–Ga149": 2.07, "N104–Ga150": 2.08, "N105–N135": 1.4}, "broken_bonds_angstrom": {"Ga89–N104": 4.67, "N104–Ga108": 4.01, "N104–Ga118": 3.49, "N135–Ga142": 4.05, "N135–Ga149": 2.8, "N135–Ga150": 2.91}, "largest_move_of_a_host_atom_angstrom": {"within 5 Å": 2.87, "beyond": 0.12}, "hirshfeld_spins": {"Ga89": 0.18, "Ga108": 0.17, "Ga118": 0.16, "N73": 0.05}, "hyperfine_couplings_MHz": [{"atom": "Ga108", "isotope": "Ga-69", "isotropic": 243.9, "principal_values": [205.1, 205.3, 321.2]}, {"atom": "Ga118", "isotope": "Ga-69", "isotropic": 246.5, "principal_values": [210.5, 210.9, 318.1]}, {"atom": "Ga89", "isotope": "Ga-69", "isotropic": 147.8, "principal_values": [106.2, 107.4, 229.6]}, {"atom": "N135", "isotope": "N-14", "isotropic": 34.6, "principal_values": [31.5, 32.0, 40.2]}], "localised_orbitals": [{"eV": -0.01, "spin": "up", "filling": 1.0, "share_on_the_near_atoms": 0.49, "largest_shares": {"N97": 0.38, "N7": 0.09}}, {"eV": 0.0, "spin": "down", "filling": 1.0, "share_on_the_near_atoms": 0.61, "largest_shares": {"N97": 0.47}}, {"eV": 0.37, "spin": "up", "filling": 1.0, "share_on_the_near_atoms": 0.58, "largest_shares": {"Ga89": 0.14, "Ga108": 0.14, "Ga118": 0.12, "N135": 0.07}}, {"eV": 1.75, "spin": "down", "filling": 0.0, "share_on_the_near_atoms": 0.64, "largest_shares": {"Ga89": 0.17, "Ga108": 0.17, "Ga118": 0.16, "N135": 0.05}}, {"eV": 2.73, "spin": "up", "filling": 0.0, "share_on_the_near_atoms": 0.73, "largest_shares": {"N135": 0.3, "N104": 0.24, "Ga142": 0.08, "N105": 0.05}}, {"eV": 2.79, "spin": "down", "filling": 0.0, "share_on_the_near_atoms": 0.71, "largest_shares": {"N135": 0.3, "N104": 0.23, "Ga142": 0.09, "N105": 0.05}}], "included_correction_for_periodic_images_eV": 0.39, "near_atoms_angstrom": {"N135": [-0.73, 0.06, 0.22], "N104": [-0.61, 0.08, 1.46], "N105": [-1.34, 1.12, -0.48], "N97": [1.88, 0.51, -0.71], "Ga149": [-0.5, -1.81, 2.29], "Al106": [2.18, 2.16, -0.04], "Ga90": [-1.32, 1.13, -2.58], "Ga111": [3.03, -0.8, -0.11], "Ga114": [-0.89, 3.03, -0.02], "Ga82": [1.78, 0.42, -2.58], "N75": [-0.02, -0.12, -3.24], "Ga108": [0.97, -3.2, -0.21], "Ga119": [-3.28, 0.69, -0.07], "Ga89": [-0.45, -1.91, -2.76], "Ga118": [-2.38, -2.41, -0.21], "Ga150": [-1.66, 1.5, 2.57], "N123": [0.89, -3.01, 1.69], "N121": [2.12, 2.22, 1.93], "N133": [-2.24, -2.32, 1.67], "Ga142": [2.31, 0.56, 2.84], "N126": [3.12, -0.88, 1.9], "N96": [2.65, -2.6, -0.82], "N102": [-3.62, -1.09, -0.76], "N73": [-2.24, -2.38, -3.26], "N63": [0.89, -3.19, -3.24], "N103": [0.42, -4.95, -0.78], "N101": [-2.75, -4.2, -0.78], "N240": [2.58, 0.18, 4.68]}}, "change of HSE06's formation energy in a cell of twice the area, eV": 0.05, "higher_forms_without_the_electronic_search": {"HSE06": [{"eV_higher": 0.1, "net_spin_moment_mu_B": 1, "new_bonds_angstrom": {"N104–N105": 1.4, "N104–N135": 1.26}, "broken_bonds_angstrom": {"Ga89–N104": 3.5, "N104–Ga108": 3.58, "N104–Ga118": 3.09, "N135–Ga142": 3.19}}], "r²SCAN": [{"eV_higher": 0.06, "net_spin_moment_mu_B": 1, "new_bonds_angstrom": {"N104–N105": 1.41, "N104–N135": 1.27}, "broken_bonds_angstrom": {"Ga89–N104": 3.5, "N104–Ga108": 3.58, "N104–Ga118": 3.13, "N135–Ga142": 3.12}}, {"eV_higher": 0.1, "net_spin_moment_mu_B": 1, "new_bonds_angstrom": {"N97–N104": 1.14}, "broken_bonds_angstrom": {"Ga82–N97": 2.85, "Ga89–N104": 3.22, "N97–Ga111": 2.45, "N104–Ga108": 3.13, "N104–Ga118": 3.58}}, {"eV_higher": 0.23, "net_spin_moment_mu_B": 1, "new_bonds_angstrom": {"N97–N104": 1.36, "N104–N105": 1.34}, "broken_bonds_angstrom": {"Ga89–N104": 3.35, "N104–Ga108": 3.5, "N104–Ga118": 3.59}}, {"eV_higher": 0.3, "net_spin_moment_mu_B": 1, "new_bonds_angstrom": {"N97–N105": 1.14}, "broken_bonds_angstrom": {"Ga82–N97": 2.76, "Ga90–N105": 3.25, "N97–Ga111": 2.38, "N105–Ga114": 3.09, "N105–Ga119": 3.52}}, {"eV_higher": 0.34, "net_spin_moment_mu_B": 1, "new_bonds_angstrom": {"N97–N135": 1.6, "N104–N135": 1.55, "N105–N135": 1.56}, "broken_bonds_angstrom": {"N135–Ga142": 3.81, "N135–Ga149": 3.23, "N135–Ga150": 3.64}}, {"eV_higher": 0.38, "net_spin_moment_mu_B": 1, "new_bonds_angstrom": {"N104–N105": 1.24}, "broken_bonds_angstrom": {"N104–Ga108": 3.34, "N105–Ga114": 3.34}}]}}, {"charge": "+1", "formation_energy_eV": {"HSE06": 6.44, "HISS": 5.94, "r²SCAN": 7.17}, "in_HSE06": {"net_spin_moment_mu_B": 0, "atoms": [{"atom": "N105", "bonds_angstrom": {"Ga119": 1.931, "Ga114": 1.932, "Ga90": 1.941}, "bond_angles_degrees": [114.9, 115.1, 116.0], "iao_charge": -0.58, "iao_charge_in_the_clean_stack": -0.85}, {"atom": "N97", "bonds_angstrom": {"Al106": 1.898, "Ga111": 1.941, "Ga82": 1.964}, "bond_angles_degrees": [113.5, 117.0, 118.1], "iao_charge": -0.62, "iao_charge_in_the_clean_stack": -0.9}, {"atom": "N104", "bonds_angstrom": {"Ga89": 1.921, "Ga118": 1.931, "Ga108": 1.932}, "bond_angles_degrees": [113.1, 114.0, 119.3], "iao_charge": -0.58, "iao_charge_in_the_clean_stack": -0.85}, {"atom": "N135", "bonds_angstrom": {"Ga149": 1.962, "Ga150": 1.968, "Ga142": 1.982}, "bond_angles_degrees": [114.3, 118.0, 126.7], "iao_charge": -0.58, "iao_charge_in_the_clean_stack": -0.83}], "distances_across_the_defect_angstrom": {"N105–N104": 3.59, "N105–N97": 3.63, "N97–N104": 3.66, "N105–N135": 3.87, "N97–N135": 3.88, "N104–N135": 4.05}, "largest_move_of_a_host_atom_angstrom": {"within 5 Å": 0.5, "beyond": 0.08}, "hirshfeld_spins": {"N97": 0.76, "N105": 0.76, "N135": -0.75, "N104": -0.75}, "localised_orbitals": [{"eV": 1.42, "spin": "down", "filling": 0.0, "share_on_the_near_atoms": 0.83, "largest_shares": {"N105": 0.36, "N97": 0.34}}, {"eV": 1.58, "spin": "up", "filling": 0.0, "share_on_the_near_atoms": 0.82, "largest_shares": {"N104": 0.65}}, {"eV": 1.92, "spin": "down", "filling": 0.0, "share_on_the_near_atoms": 0.83, "largest_shares": {"N97": 0.38, "N105": 0.36}}], "included_correction_for_periodic_images_eV": 0.11, "near_atoms_angstrom": {"N105": [-1.53, 1.37, -0.79], "N97": [2.0, 0.55, -0.77], "N104": [-0.53, -2.08, -0.85], "N135": [0.0, 0.09, 2.52], "Ga149": [-0.46, -1.81, 2.39], "Al106": [2.2, 2.27, 0.01], "Ga114": [-0.9, 3.04, -0.05], "Ga111": [3.1, -0.88, -0.05], "Ga119": [-3.18, 0.69, -0.07], "Ga82": [1.76, 0.44, -2.72], "Ga108": [0.93, -3.14, -0.16], "Ga90": [-1.36, 1.22, -2.72], "N75": [-0.03, -0.05, -3.31], "Ga118": [-2.32, -2.36, -0.17], "Ga89": [-0.45, -1.85, -2.76], "Ga150": [-1.47, 1.39, 2.69], "Ga142": [1.93, 0.45, 2.8]}}, "change of HSE06's formation energy in a cell of twice the area, eV": -0.01, "higher_forms_without_the_electronic_search": {"HSE06": [{"eV_higher": 0.05, "net_spin_moment_mu_B": 0, "new_bonds_angstrom": {"N104–N105": 1.4, "N104–N135": 1.26}, "broken_bonds_angstrom": {"Ga89–N104": 3.46, "N104–Ga108": 3.56, "N104–Ga118": 2.96, "N135–Ga142": 3.22}}], "r²SCAN": [{"eV_higher": 0.11, "net_spin_moment_mu_B": 0, "new_bonds_angstrom": {"N97–N104": 1.16, "N104–Al106": 2.05}, "broken_bonds_angstrom": {"Ga82–N97": 3.19, "Ga89–N104": 3.81, "N97–Al106": 2.93, "N97–Ga111": 2.96, "N104–Ga108": 3.71, "N104–Ga118": 4.72}}, {"eV_higher": 0.31, "net_spin_moment_mu_B": 0, "new_bonds_angstrom": {"N97–N104": 1.41, "N104–N105": 1.39}, "broken_bonds_angstrom": {"Ga89–N104": 3.19, "N104–Ga108": 3.38, "N104–Ga118": 3.48}}, {"eV_higher": 0.37, "net_spin_moment_mu_B": 0, "new_bonds_angstrom": {"N97–N105": 1.16}, "broken_bonds_angstrom": {"Ga82–N97": 2.59, "Ga90–N105": 3.19, "N105–Ga114": 3.07, "N105–Ga119": 3.56}}, {"eV_higher": 0.52, "net_spin_moment_mu_B": 0, "new_bonds_angstrom": {"N104–N105": 1.24}, "broken_bonds_angstrom": {"N104–Ga108": 3.33, "N105–Ga114": 3.35}}, {"eV_higher": 0.59, "net_spin_moment_mu_B": 0, "new_bonds_angstrom": {"N97–N135": 1.6, "N104–N135": 1.55, "N105–N135": 1.56}, "broken_bonds_angstrom": {"N135–Ga142": 3.65, "N135–Ga149": 3.14, "N135–Ga150": 3.5}}, {"eV_higher": 1.56, "net_spin_moment_mu_B": 0, "new_bonds_angstrom": {"N100–N105": 1.68}, "broken_bonds_angstrom": {"N100–Ga115": 3.03}}]}}, {"charge": "0", "formation_energy_eV": {"HSE06": 7.36, "HISS": 7.42, "r²SCAN": 7.0}, "in_HSE06": {"net_spin_moment_mu_B": 3, "atoms": [{"atom": "N105", "bonds_angstrom": {"Ga114": 1.879, "Ga119": 1.879, "Ga90": 1.882}, "bond_angles_degrees": [110.3, 110.7, 111.7], "iao_charge": -0.87, "iao_charge_in_the_clean_stack": -0.85}, {"atom": "N97", "bonds_angstrom": {"Al106": 1.887, "Ga111": 1.931, "Ga82": 1.949}, "bond_angles_degrees": [113.5, 117.2, 117.8], "iao_charge": -0.64, "iao_charge_in_the_clean_stack": -0.9}, {"atom": "N104", "bonds_angstrom": {"Ga89": 1.909, "Ga118": 1.92, "Ga108": 1.921}, "bond_angles_degrees": [113.2, 113.7, 119.5], "iao_charge": -0.6, "iao_charge_in_the_clean_stack": -0.85}, {"atom": "N135", "bonds_angstrom": {"Ga149": 1.954, "Ga150": 1.965, "Ga142": 1.974}, "bond_angles_degrees": [114.7, 117.7, 126.9], "iao_charge": -0.58, "iao_charge_in_the_clean_stack": -0.83}], "distances_across_the_defect_angstrom": {"N105–N104": 3.43, "N105–N97": 3.45, "N97–N104": 3.64, "N105–N135": 3.72, "N97–N135": 3.87, "N104–N135": 4.04}, "largest_move_of_a_host_atom_angstrom": {"within 5 Å": 0.5, "beyond": 0.08}, "hirshfeld_spins": {"N135": 0.76, "N97": 0.72, "N104": 0.71, "N105": 0.17}, "hyperfine_couplings_MHz": [{"atom": "N135", "isotope": "N-14", "isotropic": 11.1, "principal_values": [-2.1, -1.9, 37.3]}, {"atom": "N104", "isotope": "N-14", "isotropic": 12.0, "principal_values": [-0.4, -0.4, 36.9]}, {"atom": "N97", "isotope": "N-14", "isotropic": 11.1, "principal_values": [-1.5, -1.4, 36.0]}, {"atom": "N105", "isotope": "N-14", "isotropic": 7.9, "principal_values": [4.9, 5.0, 13.8]}], "localised_orbitals": [{"eV": 0.53, "spin": "down", "filling": 1.0, "share_on_the_near_atoms": 0.69, "largest_shares": {"N105": 0.47}}, {"eV": 1.95, "spin": "down", "filling": 0.0, "share_on_the_near_atoms": 0.82, "largest_shares": {"N104": 0.28, "N97": 0.27, "N105": 0.14}}, {"eV": 2.24, "spin": "down", "filling": 0.0, "share_on_the_near_atoms": 0.83, "largest_shares": {"N104": 0.38, "N97": 0.3}}, {"eV": 2.46, "spin": "down", "filling": 0.0, "share_on_the_near_atoms": 0.81, "largest_shares": {"N135": 0.61, "N97": 0.11}}], "included_correction_for_periodic_images_eV": 0.0, "near_atoms_angstrom": {"N105": [-1.39, 1.24, -0.72], "N97": [1.99, 0.55, -0.77], "N104": [-0.53, -2.07, -0.85], "N135": [0.0, 0.09, 2.52], "Ga149": [-0.46, -1.8, 2.38], "Ga114": [-0.91, 2.94, -0.08], "Al106": [2.19, 2.26, 0.0], "Ga119": [-3.08, 0.72, -0.1], "Ga90": [-1.35, 1.21, -2.61], "Ga111": [3.09, -0.87, -0.05], "Ga82": [1.74, 0.44, -2.7], "Ga108": [0.92, -3.12, -0.16], "Ga118": [-2.31, -2.35, -0.18], "N75": [-0.03, -0.05, -3.32], "Ga89": [-0.45, -1.83, -2.74], "Ga150": [-1.47, 1.39, 2.65], "Ga142": [1.92, 0.46, 2.78]}}, "change of HSE06's formation energy in a cell of twice the area, eV": -0.01, "higher_forms_without_the_electronic_search": {"HSE06": [{"eV_higher": 0.0, "net_spin_moment_mu_B": 1}], "r²SCAN": [{"eV_higher": 0.04, "net_spin_moment_mu_B": 1}, {"eV_higher": 1.61, "net_spin_moment_mu_B": 1, "new_bonds_angstrom": {"N97–N104": 1.49, "N104–N105": 1.48}, "broken_bonds_angstrom": {"Ga89–N104": 3.08, "N104–Ga108": 3.32, "N104–Ga118": 3.42}}, {"eV_higher": 1.71, "net_spin_moment_mu_B": 1, "new_bonds_angstrom": {"N97–N104": 1.26}, "broken_bonds_angstrom": {"Ga89–N104": 3.14, "N104–Ga108": 3.12, "N104–Ga118": 3.64}}, {"eV_higher": 1.91, "net_spin_moment_mu_B": 1, "new_bonds_angstrom": {"Ga89–Ga108": 2.78, "N104–N105": 1.47, "N104–N135": 1.47}, "broken_bonds_angstrom": {"Ga89–N104": 3.47, "N104–Ga108": 3.44, "N104–Ga118": 2.99}}]}}, {"charge": "−1", "formation_energy_eV": {"HSE06": 8.97, "HISS": 9.49, "r²SCAN": 8.12}, "in_HSE06": {"net_spin_moment_mu_B": 2, "atoms": [{"atom": "N105", "bonds_angstrom": {"Ga90": 1.923, "Ga119": 1.924, "Ga114": 1.924}, "bond_angles_degrees": [114.7, 115.9, 116.9], "iao_charge": -0.58, "iao_charge_in_the_clean_stack": -0.85}, {"atom": "N97", "bonds_angstrom": {"Al106": 1.891, "Ga111": 1.935, "Ga82": 1.946}, "bond_angles_degrees": [113.4, 117.6, 119.1], "iao_charge": -0.63, "iao_charge_in_the_clean_stack": -0.9}, {"atom": "N104", "bonds_angstrom": {"Ga89": 1.847, "Ga118": 1.865, "Ga108": 1.866}, "bond_angles_degrees": [110.1, 111.0, 114.2], "iao_charge": -0.91, "iao_charge_in_the_clean_stack": -0.85}, {"atom": "N135", "bonds_angstrom": {"Ga150": 1.857, "Ga142": 1.876, "Ga149": 1.886}, "bond_angles_degrees": [112.8, 115.6, 126.1], "iao_charge": -0.89, "iao_charge_in_the_clean_stack": -0.83}], "distances_across_the_defect_angstrom": {"N105–N104": 3.46, "N97–N104": 3.53, "N105–N97": 3.64, "N97–N135": 3.69, "N105–N135": 3.69, "N104–N135": 3.75}, "largest_move_of_a_host_atom_angstrom": {"within 5 Å": 0.3, "beyond": 0.07}, "hirshfeld_spins": {"N97": 0.74, "N105": 0.74}, "hyperfine_couplings_MHz": [{"atom": "N105", "isotope": "N-14", "isotropic": 18.6, "principal_values": [-0.6, -0.5, 57.0]}, {"atom": "N97", "isotope": "N-14", "isotropic": 16.8, "principal_values": [-2.7, -2.3, 55.3]}, {"atom": "N104", "isotope": "N-14", "isotropic": 5.4, "principal_values": [3.4, 3.7, 9.0]}, {"atom": "N100", "isotope": "N-14", "isotropic": 2.5, "principal_values": [1.3, 1.3, 4.8]}], "localised_orbitals": [{"eV": 0.72, "spin": "up", "filling": 1.0, "share_on_the_near_atoms": 0.38, "largest_shares": {"N104": 0.3, "N261": 0.12, "N281": 0.05, "N253": 0.05}}, {"eV": 0.78, "spin": "down", "filling": 1.0, "share_on_the_near_atoms": 0.45, "largest_shares": {"N104": 0.27, "N253": 0.13, "N243": 0.06, "N135": 0.06}}, {"eV": 0.94, "spin": "up", "filling": 1.0, "share_on_the_near_atoms": 0.57, "largest_shares": {"N135": 0.44, "N253": 0.18}}, {"eV": 1.12, "spin": "down", "filling": 1.0, "share_on_the_near_atoms": 0.72, "largest_shares": {"N135": 0.41, "N104": 0.22, "N253": 0.09}}, {"eV": 2.35, "spin": "down", "filling": 0.0, "share_on_the_near_atoms": 0.84, "largest_shares": {"N97": 0.34, "N105": 0.3, "N104": 0.06}}, {"eV": 2.66, "spin": "down", "filling": 0.0, "share_on_the_near_atoms": 0.83, "largest_shares": {"N105": 0.38, "N97": 0.35}}], "included_correction_for_periodic_images_eV": 0.1, "near_atoms_angstrom": {"N104": [-0.49, -1.91, -0.8], "N105": [-1.53, 1.39, -0.8], "N97": [2.02, 0.57, -0.77], "N135": [0.02, 0.13, 2.31], "Ga149": [-0.44, -1.69, 2.39], "Al106": [2.2, 2.27, 0.02], "Ga108": [0.84, -3.05, -0.17], "Ga114": [-0.89, 3.04, -0.05], "Ga150": [-1.38, 1.33, 2.57], "Ga118": [-2.2, -2.32, -0.17], "Ga111": [3.08, -0.88, -0.05], "Ga82": [1.74, 0.44, -2.69], "Ga119": [-3.17, 0.68, -0.07], "Ga90": [-1.35, 1.21, -2.7], "Ga89": [-0.46, -1.85, -2.64], "Ga142": [1.83, 0.45, 2.71], "N75": [-0.03, -0.05, -3.33]}}, "change of HSE06's formation energy in a cell of twice the area, eV": 0.01, "higher_forms_without_the_electronic_search": {"r²SCAN": [{"eV_higher": 0.58, "net_spin_moment_mu_B": 0}, {"eV_higher": 1.02, "net_spin_moment_mu_B": 0, "new_bonds_angstrom": {"N104–Ga149": 2.13, "N135–N253": 1.59}, "broken_bonds_angstrom": {"Ga149–N253": 2.61}}, {"eV_higher": 1.93, "net_spin_moment_mu_B": 0, "new_bonds_angstrom": {"N100–N105": 1.67}, "broken_bonds_angstrom": {"N100–Ga115": 3.05}}]}}, {"charge": "−2", "formation_energy_eV": {"HSE06": 10.88, "HISS": 11.92, "r²SCAN": 9.56}, "in_HSE06": {"net_spin_moment_mu_B": 1, "atoms": [{"atom": "N105", "bonds_angstrom": {"Ga90": 1.92, "Ga114": 1.921, "Ga119": 1.922}, "bond_angles_degrees": [115.0, 115.7, 117.9], "iao_charge": -0.58, "iao_charge_in_the_clean_stack": -0.85}, {"atom": "N97", "bonds_angstrom": {"Al106": 1.802, "Ga82": 1.857, "Ga111": 1.858}, "bond_angles_degrees": [111.1, 116.3, 117.6], "iao_charge": -0.98, "iao_charge_in_the_clean_stack": -0.9}, {"atom": "N104", "bonds_angstrom": {"Ga89": 1.839, "Ga118": 1.847, "Ga108": 1.856}, "bond_angles_degrees": [110.4, 112.5, 115.8], "iao_charge": -0.92, "iao_charge_in_the_clean_stack": -0.85}, {"atom": "N135", "bonds_angstrom": {"Ga150": 1.841, "Ga142": 1.867, "Ga149": 1.877}, "bond_angles_degrees": [113.5, 116.6, 127.0], "iao_charge": -0.9, "iao_charge_in_the_clean_stack": -0.83}], "distances_across_the_defect_angstrom": {"N105–N104": 3.49, "N97–N104": 3.51, "N105–N97": 3.57, "N97–N135": 3.68, "N105–N135": 3.74, "N104–N135": 3.82}, "largest_move_of_a_host_atom_angstrom": {"within 5 Å": 0.35, "beyond": 0.2}, "hirshfeld_spins": {"N105": 0.74}, "hyperfine_couplings_MHz": [{"atom": "N105", "isotope": "N-14", "isotropic": 38.1, "principal_values": [-0.7, -0.7, 115.7]}, {"atom": "Ga90", "isotope": "Ga-69", "isotropic": -103.3, "principal_values": [-108.8, -105.2, -96.0]}, {"atom": "Ga119", "isotope": "Ga-69", "isotropic": -105.2, "principal_values": [-106.9, -106.0, -102.9]}, {"atom": "Ga114", "isotope": "Ga-69", "isotropic": -105.1, "principal_values": [-106.4, -106.0, -102.8]}], "localised_orbitals": [{"eV": 1.39, "spin": "up", "filling": 1.0, "share_on_the_near_atoms": 0.74, "largest_shares": {"N135": 0.32, "N104": 0.31, "N253": 0.07}}, {"eV": 1.45, "spin": "down", "filling": 1.0, "share_on_the_near_atoms": 0.75, "largest_shares": {"N135": 0.38, "N104": 0.27, "N253": 0.07}}, {"eV": 1.5, "spin": "up", "filling": 1.0, "share_on_the_near_atoms": 0.78, "largest_shares": {"N97": 0.42, "N135": 0.16, "N104": 0.11}}, {"eV": 1.58, "spin": "down", "filling": 1.0, "share_on_the_near_atoms": 0.8, "largest_shares": {"N97": 0.43, "N104": 0.17, "N135": 0.09}}, {"eV": 2.94, "spin": "down", "filling": 0.0, "share_on_the_near_atoms": 0.83, "largest_shares": {"N105": 0.68}}], "included_correction_for_periodic_images_eV": 0.43, "near_atoms_angstrom": {"N97": [1.94, 0.57, -0.73], "N104": [-0.51, -1.94, -0.8], "N105": [-1.53, 1.4, -0.8], "N135": [0.01, 0.13, 2.36], "Ga149": [-0.44, -1.69, 2.4], "Al106": [2.21, 2.2, -0.02], "Ga111": [3.02, -0.79, -0.08], "Ga82": [1.76, 0.45, -2.58], "Ga108": [0.85, -3.03, -0.17], "Ga114": [-0.86, 3.04, -0.05], "Ga150": [-1.37, 1.33, 2.56], "Ga118": [-2.21, -2.33, -0.17], "Ga119": [-3.16, 0.68, -0.08], "Ga89": [-0.45, -1.83, -2.63], "Ga90": [-1.33, 1.21, -2.7], "Ga142": [1.83, 0.45, 2.67], "N75": [-0.01, -0.05, -3.33]}}, "change of HSE06's formation energy in a cell of twice the area, eV": 0.04, "higher_forms_without_the_electronic_search": {"r²SCAN": [{"eV_higher": 0.05, "net_spin_moment_mu_B": 1}, {"eV_higher": 0.12, "net_spin_moment_mu_B": 1}]}}, {"charge": "−3", "formation_energy_eV": {"HSE06": 13.26, "HISS": 14.79, "r²SCAN": 11.46}, "in_HSE06": {"net_spin_moment_mu_B": 0, "atoms": [{"atom": "N105", "bonds_angstrom": {"Ga90": 1.845, "Ga119": 1.845, "Ga114": 1.846}, "bond_angles_degrees": [112.3, 113.0, 116.6], "iao_charge": -0.92, "iao_charge_in_the_clean_stack": -0.85}, {"atom": "N97", "bonds_angstrom": {"Al106": 1.797, "Ga111": 1.847, "Ga82": 1.852}, "bond_angles_degrees": [112.1, 117.4, 117.9], "iao_charge": -0.98, "iao_charge_in_the_clean_stack": -0.9}, {"atom": "N104", "bonds_angstrom": {"Ga89": 1.831, "Ga118": 1.841, "Ga108": 1.841}, "bond_angles_degrees": [112.0, 112.5, 117.7], "iao_charge": -0.92, "iao_charge_in_the_clean_stack": -0.85}, {"atom": "N135", "bonds_angstrom": {"Ga150": 1.83, "Ga142": 1.856, "Ga149": 1.87}, "bond_angles_degrees": [114.7, 116.5, 127.8], "iao_charge": -0.91, "iao_charge_in_the_clean_stack": -0.83}], "distances_across_the_defect_angstrom": {"N105–N104": 3.47, "N105–N97": 3.54, "N97–N104": 3.56, "N105–N135": 3.7, "N97–N135": 3.71, "N104–N135": 3.86}, "largest_move_of_a_host_atom_angstrom": {"within 5 Å": 0.37, "beyond": 0.25}, "localised_orbitals": [{"eV": 1.26, "spin": "both", "filling": 1.0, "share_on_the_near_atoms": 0.55, "largest_shares": {"N105": 0.14, "N97": 0.13, "N253": 0.12, "N104": 0.11}}, {"eV": 1.75, "spin": "both", "filling": 1.0, "share_on_the_near_atoms": 0.76, "largest_shares": {"N135": 0.45, "N104": 0.15, "N253": 0.07}}, {"eV": 1.93, "spin": "both", "filling": 1.0, "share_on_the_near_atoms": 0.81, "largest_shares": {"N97": 0.4, "N104": 0.18, "N105": 0.1}}, {"eV": 2.03, "spin": "both", "filling": 1.0, "share_on_the_near_atoms": 0.78, "largest_shares": {"N105": 0.35, "N104": 0.21, "N97": 0.1}}], "included_correction_for_periodic_images_eV": 0.97, "near_atoms_angstrom": {"N105": [-1.48, 1.35, -0.76], "N97": [1.98, 0.57, -0.74], "N104": [-0.5, -1.99, -0.8], "N135": [0.03, 0.12, 2.39], "Ga149": [-0.43, -1.7, 2.39], "Ga150": [-1.35, 1.31, 2.43], "Al106": [2.19, 2.2, -0.03], "Ga114": [-0.91, 2.98, -0.1], "Ga82": [1.74, 0.45, -2.57], "Ga111": [3.04, -0.8, -0.09], "Ga90": [-1.34, 1.22, -2.59], "Ga108": [0.86, -3.05, -0.17], "Ga119": [-3.1, 0.73, -0.13], "Ga118": [-2.2, -2.31, -0.17], "Ga89": [-0.45, -1.82, -2.63], "Ga142": [1.84, 0.45, 2.66], "N75": [-0.02, -0.04, -3.32]}}, "change of HSE06's formation energy in a cell of twice the area, eV": 0.02}], "charges_tried_and_not_held": {"r²SCAN": {"+4": "a hole lay in the stack's own filled states, wholly or in part"}}, "agreement_of_the_functionals": {"formation_energies_of_one_sign": "8 of 8"}, "run_times": ["r²SCAN relaxation in our DFT code, 63 runs (291 to 292 atoms): 58 to 1,696 s each on 16 vCPUs (AMD EPYC, AMD EPYC 9755, Intel Xeon, Intel Xeon 6975P-C, Intel Xeon Platinum 8259CL).", "search of the defect's forms with the learned potential PET-MAD, 2 runs (291 atoms): 296 to 677 s each on 16 vCPUs (AMD EPYC, Intel Xeon).", "r²SCAN single point with a search for lower states in our DFT code, 10 runs (291 to 292 atoms): 136 to 737 s each on 16 vCPUs (AMD EPYC, Intel Xeon).", "r²SCAN rough single points on the proposed forms in our DFT code, 8 runs (291 atoms): 129 to 424 s each on 16 vCPUs (AMD EPYC, AMD EPYC 9755, Intel Xeon, Intel Xeon Platinum 8488C).", "relaxations with a learned potential, and not DFT, 13 runs (291 atoms): 5 to 17 s each on one shared H100.", "HSE06 relaxation in our DFT code, 7 runs (291 to 292 atoms): 329 to 1,383 s each on 16 vCPUs (AMD EPYC, Intel Xeon).", "HSE06 single point with a search for lower states in our DFT code (292 atoms): 37 s on one H200.", "HSE06 relaxation in our DFT code, 8 runs (291 atoms): 533 to 1,087 s each on 32 vCPUs (AMD EPYC, Intel Xeon).", "HSE06 single point with a search for lower states in our DFT code, 20 runs (291 atoms): 664 to 5,133 s each on 32 vCPUs (AMD EPYC, Intel Xeon).", "HISS single point with a search for lower states in our DFT code, 8 runs (291 atoms): 808 to 2,241 s each on 32 vCPUs (AMD EPYC, Intel Xeon).", "HISS single point with a search for lower states in our DFT code (292 atoms): 59 s on one H200.", "TASK single point with a search for lower states in our DFT code, 9 runs (291 to 292 atoms): 134 to 1,354 s each on 16 vCPUs (AMD EPYC, Intel Xeon).", "HSE06 single point with a search for lower states in our DFT code (291 atoms): 393 s on one H100.", "HSE06 relaxation in our DFT code (584 atoms): 32 s on one H200.", "HSE06 relaxation in our DFT code, 8 runs (583 atoms): 41 to 105 s each on one H100."]}